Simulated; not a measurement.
{"formula": "AgPt2Se3", "space_group": "P-3m1", "property": "phonon spectrum", "method": {"name": "harmonic phonons by finite displacements in r²SCAN", "program": "The DFT code for the forces and phonopy 4.13 for the interpolation, with our own scripts for the force constants and sums", "known_error": "In our tests of r²SCAN on insulators without moments, the highest optical frequency at Γ, without any longitudinal shift, was typically 1.3% from the measured one (91 crystals) and the entropy at 298 K 1.2% (62), with nine in ten within about 6 and 4%, but one soft polar mode was 30% too low."}, "notes": ["The force constants are from frozen waves at 4 distinct wavevectors, on a superlattice that is at least 10 Å across.", "The LO–TO splitting is from Born charges and ε∞ found by perturbation theory with r²SCAN.", "The sums over the modes are given whether or not the crystal survives to each temperature, and leave out anharmonicity and thermal expansion.", "An instability between the calculated wavevectors could be missed, as could a weak one to a uniform strain.", "The Debye temperature is that of a Debye spectrum with the same mean frequency, and can lie far from the usual one, which rests on the sound waves.", "The dispersion's lines are in the reciprocal axes of the conventional cell, and run from Γ up to the wave that doubles the primitive cell. A point with * is interpolated, which is least sure for the lowest branches, and can make a real mode imaginary. At ζ = 0 the longitudinal modes have their shift for that direction.", "The values leave out spin–orbit coupling.", "The remaining notes are on the crystal's structure and ground state.", "r²SCAN puts Cu's and Ag's filled d levels too high, so such a compound's gap is typically 0.6 to 1.1 eV too narrow, and can close."], "values": {"has_imaginary_modes": false, "highest_frequency_cm-1": 236, "optical_frequencies_at_gamma_cm-1": [58, 58, 80, 80, 82, 86, 86, 100, 102, 109, 114, 114, 146, 146, 148, 152, 152, 177, 177, 181, 181, 184, 196, 200, 205, 214, 214, 225, 227, 227, 231, 231, 235], "frequencies_at_zone_boundary_cm-1": {"A": [14, 14, 55, 56, 56, 77, 77, 78, 79, 79, 93, 101, 106, 120, 120, 146, 146, 152, 152, 152, 177, 177, 181, 181, 188, 192, 200, 202, 215, 215, 224, 224, 225, 230, 236, 236], "M": [26, 46, 47, 49, 60, 61, 74, 75, 79, 88, 90, 98, 103, 116, 116, 128, 136, 141, 158, 170, 174, 176, 191, 191, 193, 198, 198, 214, 216, 217, 218, 223, 225, 229, 229, 230], "L": [40, 48, 50, 50, 55, 64, 64, 72, 77, 91, 94, 96, 98, 117, 118, 128, 133, 141, 160, 170, 173, 176, 189, 190, 190, 198, 199, 217, 218, 218, 219, 223, 225, 228, 228, 232]}, "dispersion_cm-1": {"(ζ, 0, 0)": {"ζ = 0": [0, 0, 0, 58, 60, 80, 80, 82, 86, 87, 100, 102, 109, 114, 115, 146, 146, 148, 152, 153, 177, 177, 181, 184, 186, 196, 200, 205, 214, 214, 225, 227, 228, 231, 231, 235], "ζ = 1/4*": [11, 23, 43, 57, 61, 71, 75, 79, 80, 86, 94, 100, 103, 114, 121, 137, 142, 145, 154, 156, 177, 182, 184, 188, 191, 194, 197, 209, 216, 217, 223, 224, 227, 229, 230, 233], "ζ = 1/2": [26, 46, 47, 49, 60, 61, 74, 75, 79, 88, 90, 98, 103, 116, 116, 128, 136, 141, 158, 170, 174, 176, 191, 191, 193, 198, 198, 214, 216, 217, 218, 223, 225, 229, 229, 230]}, "(ζ, ζ, 0)": {"ζ = 0": [0, 0, 0, 58, 60, 80, 80, 82, 86, 87, 100, 102, 109, 114, 115, 146, 146, 148, 152, 153, 177, 177, 181, 184, 186, 196, 200, 205, 214, 214, 225, 227, 228, 231, 231, 235], "ζ = 1/3*": [13, 47, 47, 47, 70, 70, 72, 72, 73, 81, 97, 98, 98, 115, 123, 123, 136, 136, 163, 163, 172, 187, 187, 193, 194, 198, 198, 214, 214, 219, 219, 222, 223, 229, 230, 230], "ζ = 1/2": [26, 46, 47, 49, 60, 61, 74, 75, 79, 88, 90, 98, 103, 116, 116, 128, 136, 141, 158, 170, 174, 176, 191, 191, 193, 198, 198, 214, 216, 217, 218, 223, 225, 229, 229, 230]}, "(0, 0, ζ)": {"ζ = 0": [0, 0, 0, 58, 58, 80, 80, 84, 86, 86, 100, 102, 109, 114, 114, 146, 146, 150, 152, 152, 177, 177, 181, 181, 184, 196, 200, 205, 214, 214, 225, 227, 227, 231, 231, 235], "ζ = 1/4*": [13, 13, 38, 58, 58, 76, 76, 81, 84, 84, 96, 100, 110, 116, 116, 147, 147, 150, 152, 152, 177, 177, 181, 181, 185, 194, 200, 203, 214, 214, 226, 226, 228, 230, 233, 233], "ζ = 1/2": [14, 14, 55, 56, 56, 77, 77, 78, 79, 79, 93, 101, 106, 120, 120, 146, 146, 152, 152, 152, 177, 177, 181, 181, 188, 192, 200, 202, 215, 215, 224, 224, 225, 230, 236, 236]}}, "density_of_states": {"bin_width_cm-1": 20, "percent_of_modes": [1, 3, 9, 10, 10, 6, 7, 7, 6, 16, 9, 16]}, "mean_frequency_cm-1": 144, "mean_frequency_by_element_cm-1": {"Ag": 83, "Pt": 129, "Se": 174}, "debye_temperature_of_the_mean_frequency_K": 276, "widest_gap_cm-1": 0, "zero_point_energy_meV_per_atom": 26.8, "vibrational_free_energy_meV_per_atom": {"50 K": 26, "100 K": 20, "200 K": -3, "298 K": -37, "600 K": -186, "1000 K": -443}, "vibrational_entropy_J_per_K_mol_atoms": {"50 K": 5.7, "100 K": 14.8, "200 K": 28.9, "298 K": 38.2, "600 K": 55.2, "1000 K": 67.8}, "isochoric_heat_capacity_J_per_K_mol_atoms": {"50 K": 9.1, "100 K": 17.3, "200 K": 22.5, "298 K": 23.8, "600 K": 24.6, "1000 K": 24.8}, "isochoric_specific_heat_at_298_K_J_per_g_K": 0.194, "mean_on_site_force_constant_N_per_m": {"Ag": 48, "Pt": 240, "Se": 156}, "rms_displacement_along_one_axis_at_298_K_Å": {"Ag": 0.129, "Pt": 0.097, "Se": 0.106}, "rms_displacement_along_one_axis_at_0_K_Å": {"Ag": 0.047, "Pt": 0.032, "Se": 0.04}, "rms_displacement_by_axis_at_298_K_Å": {"Ag": {"c": 0.114, "perpendicular to c": 0.136}, "Pt": {"c": 0.118, "perpendicular to c": 0.084}, "Se": {"c": 0.121, "perpendicular to c": 0.098}}}, "structure": {"cell": {"a": 7.42, "c": 5.248}, "sites": [["Ag", "2d", "1/3", "2/3", 0.3497], ["Pt", "1a", 0, 0, 0], ["Pt", "3e", 0.5, 0, 0], ["Se", "6i", 0.1729, 0.8271, 0.7605]], "relaxed_in": "r²SCAN", "starting_structure": "a calculated one, made by putting other elements into a structure from the Materials Project or the Crystallography Open Database and relaxing it with the learned potential PET-OMat"}, "ground_state": {"method": "r²SCAN", "program": "dft", "energy_above_hull_meV_per_atom": 0, "magnetic_order": "none"}, "notes_on_the_results": {"notes": ["The optical frequencies at Γ are without the shift of the longitudinal modes, which takes none above the highest.", "The zone's boundary is listed only where a wave doubles the cell. The softest mode there has 52% of its kinetic energy on Pt, 31% on Se and 17% on Ag, and moves the atoms mostly perpendicular to c.", "The spectrum has no gap wider than 6 cm⁻¹."]}, "run_times": {"this_property": ["r²SCAN single point, 41 runs: from 22 s (12 atoms, 216 k-points) to 69 s (24 atoms, 108 k-points) on 16 vCPUs (AMD EPYC), summing to 31 min.", "r²SCAN DFPT permittivity and Born charges with their ground state (12 atoms, 175 k-points, 7×7×7 k-mesh for the density and further k-points of its own for the field's response): 2.5 min on 16 vCPUs (AMD EPYC).", "phonopy, phonon spectrum and thermal properties from given force constants (12 atoms): 3 s on 4 vCPUs (AMD EPYC).", "phonopy, phonon density of states from given force constants (12 atoms): 3 s on 4 vCPUs (AMD EPYC).", "phonopy, phonon dispersion from given force constants (12 atoms): 1 s on 4 vCPUs (AMD EPYC).", "Together these used 8.9 vCPU-hours."]}}